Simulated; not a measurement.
{"formula": "Tl2SrInI6", "space_group": "R3", "property": "band gap", "method": {"name": "HSE06, without phonons or spin–orbit coupling, but for the values that name the coupling", "program": "dft", "known_error": "We have no test on such magnets, and in our tests on 44 magnetic insulators of 3d metals HSE06 missed the measured gap by 0.7 eV on average."}, "notes": ["Whether the gap is direct is judged in the zone of the magnetic cell, which is twice as large as the crystal's primitive cell and folds its bands.", "That is with the moments along c, and is only an estimate, since a magnet's band edges may be other states in the two methods.", "The remaining notes are on the crystal's structure and ground state.", "r²SCAN+rVV10 can choose the wrong magnetic order, or give one to a crystal that really has none."], "caution": "The crystal's structure or ground state is in some doubt; see the notes after the results.", "structure": {"cell": {"a": 8.5, "c": 21.241}, "sites": [["Tl", "3a", 0, 0, 0], ["Tl", "3a", 0, 0, 0.4991], ["Sr", "3a", 0, 0, 0.2069], ["In", "3a", 0, 0, 0.7058], ["I", "9b", 0.0554, 0.3355, 0.7803], ["I", "9b", 0.0635, 0.7071, 0.2826]], "relaxed_in": "r²SCAN+rVV10", "starting_structure": "a calculated one from the Alexandria database"}, "values": {"band_gap_eV": 0.62, "gap_type": "indirect", "least_direct_gap_eV": 0.75, "band_gap_with_spin_orbit_eV": 0.58, "sizes_of_the_largest_moments_within_atomic_spheres_μB": {"In": 0.31}}, "ground_state": {"method": "r²SCAN+rVV10", "program": "dft", "energy_above_hull_meV_per_atom": 100, "band_gap_eV": 0.31, "band_gap_with_spin_orbit_eV": 0.27, "magnetic_order": "antiferromagnetic"}, "notes_on_the_results": {"notes": ["The gap with spin–orbit coupling is HSE06's, less the 0.04 eV that the coupling takes from the gap in r²SCAN+rVV10 on this structure.", "The coupling changes the ground state's gap by at most a third, and on average narrows its direct gaps by under a third of the least one, so the bands are taken not to be inverted by it.", "The remaining notes are on the crystal's structure and ground state.", "The ground state's band edges weren't searched for again with spin–orbit coupling, so its gap with that may be too wide."]}, "run_times": {"this_property": ["HSE06 single point with band energies (20 atoms, 4 k-points, bands at 8 k-points, spin-polarised): 93 s on 32 vCPUs (AMD EPYC)."]}}